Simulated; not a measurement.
{"formula": "HfZr2NiPd3As4", "space_group": "Pm", "property": "orbital make-up of the electronic states", "method": {"name": "r²SCAN, with Löwdin's projections of the states", "program": "our DFT code", "known_error": "In our tests on 61 crystals, our DFT code and VASP agreed within 0.05 eV on a centre and 1 point on a share nine times in ten, but another choice of orbitals often changes a share by 10 to 60% of itself, and typically moves a centre by 0.1 eV, or by 0.3 for an early metal's d and 0.7 for a metal's p."}, "notes": ["Our DFT code projects the states on free atoms' orbitals, made orthogonal by Löwdin's method, and our own script averages over energy, so counts and shares are approximate.", "A shell's centre is the mean energy of the middle 80% of its filled states, over all its element's atoms, and its marks are the means around their 10% and 90% points. Its count includes its share of the bonds, so a formally empty shell has one too.", "Energies are from the Fermi level, and states are counted down to −12 eV, or −17 for Hf 5d, Zr 4d, As 4s and As 4p. A shell may have gaps between its marks, so its centre is a mean and needn't be a level. Weight in a distant band can pull a mark far out, and the centre too.", "Densities of states are of both spins, and are converged to about 5%, except beside narrow peaks and in dips. Those at the Fermi level are averaged over about 0.1 eV, so beside a steep edge they take in its tail.", "The rest of the states lies in shells that aren't named, such as most elements' outer s, or in no orbital, as between the atoms. Most metals' empty p shells aren't projected on, so their neighbours' counts and shares take in part of that weight.", "These states are calculated without spin–orbit coupling, which would split Hf 5d."], "values": {"filled_shells": {"Hf 5d": {"electrons_per_atom": 3.0, "centre_eV": -3.25, "lower_mark_eV": null, "upper_mark_eV": -0.9}, "Zr 4d": {"electrons_per_atom": 3.1, "centre_eV": -2.99, "lower_mark_eV": -7.6, "upper_mark_eV": -0.8}, "Ni 3d": {"electrons_per_atom": 8.9, "centre_eV": -2.13, "lower_mark_eV": -4.0, "upper_mark_eV": -1.0}, "Pd 4d": {"electrons_per_atom": 9.2, "centre_eV": -3.86, "lower_mark_eV": -5.7, "upper_mark_eV": -1.8}, "As 4s": {"electrons_per_atom": 1.5, "centre_eV": -12.11, "lower_mark_eV": -12.9, "upper_mark_eV": -7.5}, "As 4p": {"electrons_per_atom": 3.7, "centre_eV": -4.21, "lower_mark_eV": -6.4, "upper_mark_eV": -1.3}}, "states_at_the_fermi_level_per_eV_per_atom": 0.13, "mean_states_per_eV_per_atom_in_ranges_from_the_fermi_level": {"−1.5 to 0 eV": 0.51, "−0.3 to 0 eV": 0.13, "0 to 0.3 eV": 0.25, "0 to 1.5 eV": 0.5}, "shares_at_the_fermi_level_percent": {"Zr 4d": 37, "As 4p": 19, "Pd 4d": 15, "Ni 3d": 12, "Hf 5d": 10, "As 4s": 1, "the rest": 5}, "states_at_the_fermi_level_per_eV_per_atom_of_its_element": {"Hf 5d": 0.14, "Zr 4d": 0.26, "Ni 3d": 0.17, "Pd 4d": 0.067, "As 4s": 0.005, "As 4p": 0.067}}, "structure": {"cell": {"a": 6.619, "b": 3.891, "c": 7.517, "beta": 90.29}, "sites": [["Hf", "1a", 0, 0, 0], ["Zr", "1b", 0.0711, 0.5, 0.6197], ["Zr", "1b", 0.5605, 0.5, 0.4807], ["Ni", "1b", 0.1557, 0.5, 0.2484], ["Pd", "1a", 0.3742, 0, 0.742], ["Pd", "1a", 0.9035, 0, 0.3659], ["Pd", "1b", 0.6701, 0.5, 0.8679], ["As", "1a", 0.2898, 0, 0.3986], ["As", "1a", 0.7805, 0, 0.6813], ["As", "1b", 0.2783, 0.5, 0.949], ["As", "1b", 0.7687, 0.5, 0.1822]], "relaxed_in": "r²SCAN", "starting_structure": "a calculated one from the Open Quantum Materials Database"}, "ground_state": {"method": "r²SCAN", "program": "our DFT code", "energy_above_hull_meV_per_atom": 17, "magnetic_order": "none"}, "notes_on_the_results": {"notes": ["Part of Hf 5d lies far down, among the s bands, which pull its lower mark down to −8.6 eV, so that isn't given as a value.", "Within 1.5 eV of the Fermi level the density of states, per eV and atom and averaged over about 0.1 eV, is highest (1.01) at −0.85 eV. It stays above half of that from −1.18 to −0.63 eV. Within 1.5 eV of the Fermi level it is lowest (0.12) at −0.05 eV."]}, "run_times": {"this_property": ["Our DFT code, r²SCAN single point with density of states (11 atoms, 270 k-points, 1,530-point k-mesh for the density of states): 2.3 min on 16 vCPUs (Intel Xeon)."]}}